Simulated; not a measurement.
{"formula": "SrLaI4", "space_group": "C2/c", "property": "Seebeck coefficient against doping and temperature", "of": {"carriers": "electrons"}, "method": {"name": "Boltzmann equation at a constant relaxation time, on HSE06's bands with spin–orbit coupling, as our own script fitted them to its levels and r²SCAN's", "program": "The DFT code and BoltzTraP2 26.3.1", "known_error": "In our tests on five undoped semimetals at 300 K, it had the wrong sign in two, and missed the measured coefficients by 8 to 79 μV/K, while it gave another, Fe₂VAl, a false gap of about 1 eV. In later tests with the DFT code on ScAs and WSi₂, whose bands overlap by over 1 eV, it had the right signs, and missed their small coefficients by up to 7 μV/K. In our tests on 16 doped crystals with gaps under 1 eV in r²SCAN, it missed 66 measured coefficients by 20 μV/K in the median, and nine in ten by under 70."}, "notes": ["BoltzTraP2 interpolated the bands from 603 k-points that symmetry leaves distinct, and misses further points near the edges by about 15 meV.", "Each mass is that of one parabolic band with as many electrons and the same conductivity or Seebeck coefficient. Those are of the electrons alone, and count the undoped crystal's own among them. The Seebeck mass is null where no such band was found.", "While one sign of carrier conducts, the coefficient depends on how the relaxation time changes with energy, and not on its length. The second set of values has scattering in proportion to the density of states, which in doped crystals missed measurements by more, nearly always falling short, and sometimes had the wrong sign. Among undoped semimetals it had the measured sign in CoSi, NbP, NbAs, TaAs and ScAs, but on r²SCAN's bands not in Fe₂VAl.", "Doping only moves the Fermi level in the static crystal's bands, which is crude at 10²¹ per cm³. Phonon drag and polarons are left out, and whether the crystal can be so doped or so heated isn't calculated."], "caution": "Some of these results are doubtful; see the notes after them.", "structure": {"cell": {"a": 10.236, "b": 14.862, "c": 7.437, "beta": 124.59}, "sites": [["Sr", "4e", 0, 0.1357, 0.25], ["La", "4e", 0, 0.5001, 0.25], ["I", "8f", 0.1234, 0.321, 0.5925], ["I", "8f", 0.1936, 0.0626, 0.7631]], "relaxed_in": "r²SCAN+rVV10", "starting_structure": "a measured one from the Crystallography Open Database"}, "values": {"seebeck_coefficient_microvolt_per_K": null}, "ground_state": {"method": "r²SCAN+rVV10", "program": "dft", "energy_above_hull_meV_per_atom": 0, "magnetic_order": "none"}, "notes_on_the_results": {"notes": ["The interpolation misses further points near the edges by about 15 meV, which is more than our check allows. So the figures are only a guide, and aren't counted as this crystal's values.", "The bands are r²SCAN's, corrected by a fit to HSE06's own levels at 48 k-points. Near the edges the fit misses a point that is left out of it by about 13 meV, on average.", "The bands have an overlap of 0.07 eV, against an overlap of 0.05 eV in r²SCAN with spin–orbit coupling. A narrow gap or an overlap can change much with the method, and these results with it. HSE06 was made self-consistent on a thin k-mesh, which can widen a narrow gap by about 0.05 eV. HSE06 places f bands only roughly, so these results would be unreliable if the narrow f bands of La lay near a band edge, which this calculation doesn't tell.", "Within 0.3 eV of their bottom, the conduction bands have minima at the zone-boundary point k = (0, 0, 0.5) (one valley). Here k is in the reciprocal axes of the conventional cell. Valleys with a barrier of under 15 meV between them count as one.", "If the real crystal has a gap, even HSE06 may leave it too narrow or closed, since the structure was relaxed without one, which can move the bonds that set it.", "The undoped crystal's own electrons and holes change the coefficient by 10 μV/K or more up to 10²⁰ per cm³ at 300 K, up to 10²⁰ at 600 K and up to 10²⁰ at 900 K, and the second set's often at heavier doping and lower temperature too. Those values, of which some even have their sign reversed, hang on the overlap, and on giving electrons and holes the same relaxation time.", "The undoped values hang on the overlap, and the coefficient above all on the assumption that electrons and holes have the same relaxation time.", "The values without an axis are for grains of all orientations side by side. In so low a symmetry the axes are the conductivity's principal ones, which are found anew at each doping and temperature. It can conduct under 5% as well along the second and along the third as it does at best, so the coefficient there is of little use, and a few carriers of the other sign can set it.", "The highest power factor is sought among the dopings of 10¹⁷ to 10²¹ per cm³ that give the coefficient the carriers' own sign, and leave the Fermi level within 0.5 eV of the overlap. At 300, 600 and 900 K its coefficient is under 100 μV/K in size, so the carriers' own conduction of heat would leave a poor thermoelectric.", "The remaining notes are on the crystal's structure and ground state.", "The ground state's bands, in r²SCAN+rVV10, touch or overlap only slightly, and that functional can close a real gap."]}, "run_times": {"this_property": ["r²SCAN single point, 2 runs (12 atoms): 14 s (3×3×3 k-mesh) and 36 s (80 k-points) on 4 vCPUs (Intel Xeon).", "r²SCAN single point with band energies (12 atoms, 60 k-points, bands at 99 k-points): 54 s on 16 vCPUs (Intel Xeon).", "r²SCAN single point with band energies (12 atoms, 60 k-points, bands at 10 k-points): 44 s on 4 vCPUs (Intel Xeon).", "r²SCAN+SOC single point with band energies, 15 runs (12 atoms, 40 k-points): from 32 s (bands at 6 k-points) to 2.6 min (bands at 66 k-points) on 16 vCPUs, summing to 21 min.", "Gaussian-process model of a hybrid's correction to the bands, 4 runs: 3 to 6 s each on 4 vCPUs (AMD EPYC), summing to 18 s.", "HSE06+SOC single point with band energies, 6 runs (12 atoms, 12 k-points, light settings): from 1.9 min (bands at 6 k-points) to 3.7 min (bands at 9 k-points) on 32 vCPUs (Intel Xeon), summing to 15 min.", "BoltzTraP2, band interpolation and Boltzmann transport (12 atoms, 8 bands, 603 irreducible k-points): 13 s on 4 vCPUs (AMD EPYC).", "BoltzTraP2, band interpolation and search for valleys (12 atoms, 8 bands, 603 irreducible k-points): 10 s on 4 vCPUs (AMD EPYC).", "Together these used 14 vCPU-hours."]}}